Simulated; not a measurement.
{"fragment": "CH3CH", "formula": "C2H4", "face": "CoAl(110)", "about": "Part of a network of reactions for the thermal atomic layer deposition of CoAl on itself. The slab was cut from the crystal at rev-vdW-DF2's lattice (a = 2.839 Å), and is 6.2 Å thick, with its lowest 50% of atoms held and Al and Co outermost. It's the face that NiAl and RhAl have lowest in rev-vdW-DF2, and its surface energy is 5% above that of CoAl's own lowest, (210), at the middle of the film's range of chemical potentials. In rev-vdW-DF2's tests of this slab with Cl, CO and an adatom, a finer k-mesh than the energies' moved an energy of adsorption by up to 0.02 eV (0.8%), a wider cell (where the site was the same) by 0.006 eV (0.3%), and more held layers by 0.04 eV (1.9%), where the percentages are of those energies' mean size. The clean slab has no moment in rev-vdW-DF2, but r²SCAN+rVV10 has a magnetic state that is 41 meV an atom lower, which isn't used.", "method": "Plane-wave PAW DFT. rev-vdW-DF2 made the structures and vibrations, from starts that learned potentials proposed, and r²SCAN+rVV10, optB88-vdW and RPBE are single points on those structures. optB88-vdW is close kin to rev-vdW-DF2, so their agreement shows little, and RPBE has no dispersion, so it binds large fragments too weakly. A star marks what is adsorbed. Each fragment is alone in its cell on a clean face, where a film that grows is crowded and rough. Energies are electronic, with no zero-point energy unless they say so. The slab is Al32Co32, with its lowest 32 atoms held, in a cell of 0.91 nm² by 22.5 Å, with a dipole correction. Its k-mesh is 2×2 shifted for structures and 3×3 shifted for energies, which are extrapolated from a Gaussian smearing of 0.2 eV. Each energy had a search for lower electronic states. rev-vdW-DF2's also tested for a magnet, and the other methods have spin only where it found one. Free molecules and solids were relaxed in rev-vdW-DF2 too, in cells and meshes of their own, and each method has one cutoff for them and the slab. Atoms count as bonded within 1.22 times the sum of their covalent radii plus 0.1 Å, and hollows of different stacking aren't told apart. Wavenumbers are with the slab held still, so by the reduced mass the stretch of a bond to one of its atoms is too low, by up to about half where that atom is much the lighter.", "search": "The learned potential PET-MAD relaxed 40 starts, which were made by docking it at random sites. It then tried 16 changes to the lowest. Another learned potential relaxed 96 more starts. DFT relaxed 4 of the proposed structures.", "known_errors": ["Against 9 binding energies of H, O and small molecules on Ru, Rh and Ir, derived from measurements, the mean absolute error was 0.33 eV (29% of the mean size) in rev-vdW-DF2, 0.49 (43%) in r²SCAN+rVV10, 0.33 (29%) in optB88-vdW and 0.29 (25%) in RPBE. In rev-vdW-DF2, all of them were too strong. RPBE's error is mostly that of NH₃ and two alkanes, which it binds too weakly or not at all. In rev-vdW-DF2, 7 differences between them of over 0.2 eV (0.61 on average) were 25% off, and 100% had the right sign. So rev-vdW-DF2 missed our pass mark (0.2 eV and 25%, with differences under 50% off and 85% right in sign). Trends between faces are barely tested. No measured case had a halogen, a precursor or a large ligand, or was on Mo or a compound.", "A random 75 early fragments were searched again, about three times as hard and from another seed. In rev-vdW-DF2 that found a state over 0.1 eV lower (3% of a mean formation energy) in 6 of them, by at most 0.8 eV. The larger ones among them had had about 50 to 65 starts on PET-MAD, where later ones have 112."], "first_starts_that_became_something_else_on_PET-MAD": {"CH2CH* + H*": 2}, "formation_energy_eV": {"reaction": "2 CH4(g) → CH3CH* + 2 H2(g)", "rev-vdW-DF2": 1.23, "r²SCAN+rVV10": 1.2, "optB88-vdW": 1.35, "RPBE": 1.98, "range": "0.78 eV, 54% of their mean size (0.15 eV without RPBE)", "signs": "agree"}, "in_rev-vdW-DF2": {"bonded": "C to 2 Al and 2 Co; H to 1 Co", "bonds_to_the_slab_Å": {"C1–Co(s)": [1.84, 1.92], "C1–Al(s)": [2.48, 2.5], "H2–Co(s)": [1.55]}, "own_bonds_Å": {"C1–H2": 1.3, "C1–C3": 1.51, "C3–H4": 1.11, "C3–H5": 1.11, "C3–H6": 1.1}, "bader_charge_e": -0.64, "bader_charges_e": {"C1": -0.73, "H2": -0.02, "C3": 0.03, "H4": 0.03, "H5": 0.03, "H6": 0.03}, "work_function_eV": {"clean": 5.0, "with_it": 4.42}, "d_band_centre_of_the_bonded_atoms_when_clean_eV": -0.72, "largest_move_of_a_slab_atom_Å": 0.18, "wavenumbers_cm-1": "56 138 145 291 315 453 470 939 967 1056 1137 1328 1403 1418 1953 2898 2946 3036", "poses_and_their_eV_above_it_on_the_structures_mesh": [["C to 2 Al and 2 Co; H to 1 Co", 0.0], ["C to 1 Al and 2 Co; H to 1 Al", 0.16], ["C to 1 Al and 2 Co; C to 1 Co; H to 1 Co", 0.26]], "structure_Å": "C1 0.00 0.00 1.26; H2 -0.76 -1.04 1.45; C3 0.21 0.28 2.73; H4 -0.77 0.46 3.22; H5 0.65 -0.60 3.23; H6 0.85 1.15 2.89; Al(s) -1.75 1.22 -0.03; Al(s) 1.72 -1.24 -0.03; Co(s) 0.70 1.01 -0.12; Co(s) -0.79 -1.11 -0.09"}, "run_times": ["a search for a fragment's poses with the learned potential PET-MAD (70 atoms): 140 s on 16 vCPUs (AMD EPYC).", "relaxations with a learned potential, and not DFT (70 atoms): 15 s on one shared H100.", "rev-vdW-DF2 relaxation of a slab, 5 runs (64 to 70 atoms): 17 to 102 s each on 16 vCPUs (AMD EPYC, Intel Xeon).", "rev-vdW-DF2 single point on a slab, with a search for lower electronic states, 3 runs (64 to 70 atoms): 11 to 457 s each on 16 vCPUs (AMD EPYC).", "r²SCAN+rVV10 single point on a slab, with a search for lower electronic states, 2 runs (64 to 70 atoms): 62 to 126 s each on 16 vCPUs (AMD EPYC).", "optB88-vdW single point on a slab, with a search for lower electronic states, 2 runs (64 to 70 atoms): 23 to 44 s each on 16 vCPUs (AMD EPYC).", "RPBE single point on a slab, with a search for lower electronic states, 2 runs (64 to 70 atoms): 15 to 39 s each on 16 vCPUs (AMD EPYC).", "rev-vdW-DF2 force constants of an adsorbate by finite differences in the DFT code (70 atoms): 417 s on 16 vCPUs (AMD EPYC)."]}